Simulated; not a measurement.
{"formula": "LiClO4", "space_group": "Pnma", "property": "Seebeck coefficient against doping and temperature", "of": {"carriers": "holes"}, "method": {"name": "Boltzmann equation at a constant relaxation time, on r²SCAN's bands with spin–orbit coupling", "program": "The DFT code and BoltzTraP2 26.3.1", "known_error": "In our only tests with gaps over 1 eV in r²SCAN, on three oxides and TiCoSb, whose gaps reach 2.2 eV, it fell short of all 14 measured coefficients, typically by a third. Our checks add no k-points between the lines that a note describes, so a value can occasionally be off by several times what they show, above all where many bands cross near an edge, as in a supercell."}, "notes": ["Each mass is that of one parabolic band with as many holes and the same conductivity or Seebeck coefficient.", "The values without an axis are for grains of all orientations side by side.", "While one sign of carrier conducts, the coefficient depends on how the relaxation time changes with energy, and not on its length. The second set of values has scattering in proportion to the density of states, which in doped crystals missed measurements by more, nearly always falling short, and sometimes had the wrong sign.", "Doping only moves the Fermi level in the static crystal's bands, which is crude at 10²¹ per cm³. Phonon drag and polarons are left out, and whether the crystal can be so doped or so heated isn't calculated.", "The remaining notes are on the crystal's structure and ground state.", "The gap in r²SCAN is typically 20 to 30% too narrow, by our tests."], "caution": "Some of these results are doubtful; see the notes after them.", "structure": {"cell": {"a": 8.653, "b": 6.776, "c": 4.826}, "sites": [["Li", "4a", 0, 0, 0], ["Cl", "4c", 0.1823, 0.25, 0.4642], ["O", "4c", 0.1301, 0.25, 0.7487], ["O", "4c", 0.3508, 0.25, 0.4545], ["O", "8d", 0.128, 0.0746, 0.3274]], "relaxed_in": "r²SCAN", "starting_structure": "a measured one from the Crystallography Open Database"}, "values": {"net_doping_per_cm3": [1e+18, 1e+19, 1e+20, 1e+21], "seebeck_coefficient_microvolt_per_K": {"300 K": [719, 521, 324, 140], "600 K": [794, 596, 398, 203], "900 K": [840, 641, 443, 247]}, "seebeck_coefficient_with_scattering_by_density_of_states_microvolt_per_K": {"300 K": [673, 475, 280, 109], "600 K": [752, 554, 356, 161], "900 K": [795, 597, 398, 201]}, "seebeck_coefficient_by_axis_microvolt_per_K": {"a": {"300 K": [725, 527, 330, 145], "600 K": [797, 599, 401, 205], "900 K": [839, 641, 442, 245]}, "b": {"300 K": [661, 463, 265, 78], "600 K": [772, 574, 377, 200], "900 K": [863, 664, 467, 280]}, "c": {"300 K": [720, 521, 324, 138], "600 K": [791, 592, 394, 199], "900 K": [838, 640, 441, 245]}}, "conductivity_over_relaxation_time_1e18_per_ohm_m_s": {"300 K": [0.0081, 0.081, 0.8, 7.5], "600 K": [0.0062, 0.062, 0.62, 5.7], "900 K": [0.0044, 0.044, 0.44, 4.1]}, "conductivity_over_relaxation_time_by_axis_1e18_per_ohm_m_s": {"a": {"300 K": [0.014, 0.14, 1.4, 13], "600 K": [0.011, 0.11, 1.1, 11], "900 K": [0.0081, 0.081, 0.8, 7.5]}, "b": {"300 K": [0.0015, 0.014, 0.14, 0.86], "600 K": [0.00076, 0.0076, 0.074, 0.61], "900 K": [0.00054, 0.0054, 0.053, 0.5]}, "c": {"300 K": [0.0087, 0.087, 0.87, 8.1], "600 K": [0.0066, 0.066, 0.65, 6.0], "900 K": [0.0046, 0.046, 0.46, 4.3]}}, "fermi_level_below_the_valence_band_top_eV": {"300 K": [-0.15, -0.09, -0.03, 0.05], "600 K": [-0.37, -0.25, -0.13, 0.0], "900 K": [-0.61, -0.43, -0.25, -0.06]}, "conductivity_mass_in_electron_masses": {"300 K": [3.5, 3.5, 3.5, 3.8], "600 K": [4.5, 4.5, 4.6, 4.9], "900 K": [6.4, 6.4, 6.5, 6.9]}, "seebeck_mass_in_electron_masses": {"300 K": [5.8, 5.8, 5.7, 5.5], "600 K": [5.1, 5.1, 5.1, 4.9], "900 K": [4.9, 4.9, 4.9, 4.7]}, "highest_power_factor_over_relaxation_time_1e10_W_per_m_K2_s": {"300 K": 15, "600 K": 24, "900 K": 25}, "doping_at_that_power_factor_per_cm3": {"300 K": 7e+20, "600 K": 1e+21, "900 K": 1e+21}, "seebeck_coefficient_at_that_power_factor_microvolt_per_K": {"300 K": 163, "600 K": 203, "900 K": 247}, "gap_of_these_bands_eV": 7.0}, "ground_state": {"method": "r²SCAN", "program": "dft", "energy_above_hull_meV_per_atom": 64, "magnetic_order": "none"}, "notes_on_the_results": {"notes": ["The bands have a gap of 7.00 eV, against a gap of 7.00 eV without spin–orbit coupling.", "Within 0.3 eV of their top, the valence bands have maxima at the zone-boundary point k = (0, 0.5, 0) (one valley, shared by 2 bands), at the zone-boundary point k = (0.5, 0, 0.5) (one valley, 0.17 eV lower), at the zone-boundary point k = (0.5, 0, 0.5) (one valley, 0.18 eV lower) and at the zone-boundary point k = (0, 0, 0.5) (one valley, 0.26 eV lower). Here k is in the reciprocal axes of the conventional cell. Valleys with a barrier of under 15 meV between them count as one. Where two bands cross, the interpolation can make the crossing look like a valley.", "The sums count the calculated bands' states within 1.2 eV of the band edges, with BoltzTraP2's limit on the Fermi function's argument (fd._FD_XMAX) set to 60. For the second set, our script finds the mean squared velocity at each energy in bins of 0.005 meV, on up to eight randomly shifted k-meshes.", "BoltzTraP2 interpolated the bands from 300 k-points that symmetry leaves distinct, and misses further points near the edges by about 1 meV. The crystal's lattice planes lie up to 8.7 Å apart, so each k-point near a band edge was put on a line of 12 across the zone, at right angles to those planes. As a check, the sums were repeated with lines of half as many, and with a Fourier series that is smoother from one line to the next, each time with other random shifts. That changes the given tables of Seebeck coefficients and conductivities by 4% or less, with a coefficient's size taken as at least 86 μV/K and at most 500.", "The highest power factor is sought among the dopings of 10¹⁷ to 10²¹ per cm³ that give the coefficient the carriers' own sign, and leave the Fermi level within 0.5 eV of the gap. At 600 and 900 K it is still rising at one of those limits.", "The remaining notes are on the crystal's structure and ground state.", "Learned potentials relaxed some other structures of this formula and put them higher, and DFT didn't calculate them, so one may still be lower."]}, "run_times": {"this_property": ["r²SCAN+SOC single point with band energies, 3 runs (24 atoms, 36 k-points): from 10 s (bands at 4 k-points) to 43 s (bands at 87 k-points) on 16 vCPUs, summing to 68 s.", "r²SCAN+SOC single point with band energies (24 atoms, 36 k-points, bands at 211 k-points): 2.8 min on 16 vCPUs (Intel Xeon).", "BoltzTraP2, band interpolation and Boltzmann transport, 3 runs (24 atoms, 17 bands): from 30 s (300 irreducible k-points) to 34 s (165 irreducible k-points) on 4 vCPUs (AMD EPYC), summing to 97 s.", "BoltzTraP2, band interpolation and search for valleys (24 atoms, 17 bands, 95 irreducible k-points): 3 s on 4 vCPUs (AMD EPYC).", "Together these used 70 vCPU-minutes."]}}